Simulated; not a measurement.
{"formula": "La4Y3Mg", "space_group": "P4/mmm", "property": "relaxed structure and formation energy", "method": {"name": "r²SCAN", "program": "dft", "known_error": "On alloys and other crystals with few anions or none in our tests, it missed measured formation enthalpies by 0.05 eV per atom and volumes by 1.5% on average. Its competing phases and elements may have used any of our builds. Put on one zero, their energies agreed within 0.13 meV per atom in nine of ten, but about one magnetic run in fifty ended in another state."}, "notes": ["A learned potential took the relaxation's first steps, and DFT finished it. No distortion of lower symmetry was looked for, except any that an order of spins or orbitals brings, so the crystal may be unstable against one.", "The hull is built from a list of measured and predicted phases of these elements, in the same method. Most of those were relaxed by a learned potential and then loosely by DFT, which in a few left the potential's cell as it was.", "In our tests the cohesive energies of 22 transition metals missed by 0.4 eV per atom on average, and a compound carries its elements' errors in proportion.", "The states at the Fermi level are averaged over about 0.1 eV.", "A label such as La1 counts that element's sites, in the structure's order.", "The formation energy is relative to double hcp La, hcp Y (ferromagnetic in r²SCAN, unlike the real metal; the moments lower that metal by about 40 meV per Y atom) and hcp Mg.", "Our list of phases has no other structure of this formula, so none was compared.", "r²SCAN can give a metal moments that are too large, or that the real one lacks, and can choose the wrong order."], "values": {"formation_energy_eV_per_atom": -0.005, "energy_above_hull_meV_per_atom": 35, "cohesive_energy_eV_per_atom": 3.73, "band_gap_eV": 0.0, "states_at_fermi_level_per_eV_per_atom": 0.93, "unenhanced_sommerfeld_coefficient_mJ_per_K2_per_mol_of_atoms": 2.19, "density_g_per_cm3": 5.01, "volume_Å3_per_atom": 35.05, "magnetic_order": "ferromagnetic", "kind_of_order_is_decided_in_this_method": true, "net_moment_μB_per_formula_unit": 1.3, "dimensions_of_bonding": 3, "is_polar": false, "nearest_neighbours_Å": {"La–Mg": 3.45, "La–Y": 3.63}, "neighbours": {"La1": "8 Y (4 at 3.63 and 4 at 3.72 Å) and 4 La at 3.82 Å [cuboctahedron]", "La2": "4 Mg at 3.45 Å, 4 Y at 3.67 Å and 4 La at 3.82 Å", "Y1": "8 La at 3.72 Å and 4 Y at 3.82 Å [cuboctahedron]", "Y2": "8 La (4 at 3.63 and 4 at 3.67 Å) and 4 Y at 3.82 Å [cuboctahedron]", "Mg": "8 La at 3.45 Å"}, "shortest_distances_of_other_pairs_Å": {"Mg–Mg": 3.82}, "lowest_mixture_of_other_formulas": [{"formula": "La4Mg", "space_group": "I4/mmm", "share_of_atoms": 0.625, "formation_energy_eV_per_atom": -0.065, "structure_is_from": "the Materials Project"}, {"formula": "Y", "share_of_atoms": 0.375}], "energy_above_that_mixture_meV_per_atom": 35}, "structure": {"cell": {"a": 3.82, "c": 19.217}, "sites": [["La", "2g", 0, 0, 0.1332], ["La", "2g", 0, 0, 0.3887], ["Y", "1c", 0.5, 0.5, 0], ["Y", "2h", 0.5, 0.5, 0.2591], ["Mg", "1d", 0.5, 0.5, 0.5]], "relaxed_in": "r²SCAN", "before_relaxation": {"source": "a calculated one from the Alexandria database", "space_group": "P4/mmm", "cell": {"a": 3.759, "c": 19.287}, "sites": [["La", "2g", 0, 0, 0.1284], ["La", "2g", 0, 0, 0.3876], ["Y", "1c", 0.5, 0.5, 0], ["Y", "2h", 0.5, 0.5, 0.2571], ["Mg", "1d", 0.5, 0.5, 0.5]]}}, "run_times": {"relaxation_and_ground_state": ["The learned potential PET-MAD, first guess at the structure, which DFT may not use (8 atoms): 11 s on 4 vCPUs (AMD EPYC).", "r²SCAN single point, 6 runs (8 atoms): from 13 s (128 k-points, light settings) to 64 s (128 k-points, spin-polarised, light settings) on 4 vCPUs (AMD EPYC), summing to 3.5 min.", "r²SCAN single point, 4 runs (16 atoms, spin-polarised, light settings): from 19 s to 66 s (both of those: 64 k-points) on 16 vCPUs (AMD EPYC), summing to 2.8 min.", "r²SCAN relaxation, 4 runs (spin-polarised): from 28 s (8 atoms, 144 k-points, 6 steps) to 53 s (8 atoms, 324 k-points, 6 steps) on 16 vCPUs (AMD EPYC), summing to 2.6 min.", "r²SCAN single point (16 atoms, 64 k-points, spin-polarised, light settings): 1.9 min on 4 vCPUs (AMD EPYC).", "r²SCAN single point with band energies (8 atoms, 324 k-points, bands at 111 k-points, spin-polarised): 38 s on 16 vCPUs (AMD EPYC).", "Together these used 2.0 vCPU-hours."]}}